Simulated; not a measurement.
{"formula": "KCrP2S7", "space_group": "C2", "property": "refractive index and optical absorption", "method": {"name": "r²SCAN by independent particles, moved to HSE06's gap, without excitons, local fields, phonons or spin–orbit coupling", "program": "dft", "known_error": "We have no test on magnets, and in our tests on 54 other crystals with direct gaps over 1.2 eV, it missed the refractive index measured below the gap by 3% on average."}, "notes": ["In a magnet one shift for all transitions is crude, and those within an ion's own shell, which colour many such crystals, are missing.", "HSE06 can open a false gap in a magnetic chalcogenide, pnictide or intermetallic compound of V, Cr, Fe, Co or Ni that is really a metal, or make a real gap far too wide: in one of our tests three times the measured one.", "The onsets share the error of HSE06's gap. In our tests on 44 magnetic insulators of 3d metals, HSE06 missed the measured gap, mostly an edge of absorption, by 0.7 eV on average, and was usually too wide.", "The remaining notes are on the crystal's structure and ground state.", "r²SCAN can choose the wrong magnetic order, or give one to a crystal that really has none."], "caution": "The crystal's structure or ground state is in some doubt; see the notes after the results.", "values": {"refractive_index_at_long_wavelengths": 2.25, "electronic_permittivity": 5.05, "refractive_index_at_589_nm": 2.37, "refractive_index_at_589_nm_by_polarisation": {"perpendicular to the ab plane": 2.23, "along b": 2.41, "along a": 2.46}, "birefringence_at_long_wavelengths": 0.18, "birefringence_at_589_nm": 0.232, "abbe_number": 13, "onset_of_direct_absorption_at_1_per_μm_eV": 3.11, "onset_above_band_gap_eV": 0.06, "onset_of_direct_absorption_at_10_per_μm_eV": 3.47, "direct_absorption_at_589_nm_per_μm": 0, "efficiency_of_an_ideal_solar_cell_0.5_μm_thick_by_direct_absorption_percent": 3.3}, "structure": {"cell": {"a": 8.581, "b": 9.698, "c": 6.406, "beta": 97.12}, "sites": [["K", "2a", 0, 0, 0], ["Cr", "2b", 0, 0.3949, 0.5], ["P", "4c", 0.2028, 0.7406, 0.5777], ["S", "2b", 0, 0.8685, 0.5], ["S", "4c", 0.1476, 0.5666, 0.7236], ["S", "4c", 0.1629, 0.3664, 0.2215], ["S", "4c", 0.1794, 0.2249, 0.6754]], "relaxed_in": "r²SCAN", "starting_structure": "a measured one from the Crystallography Open Database"}, "ground_state": {"method": "r²SCAN", "program": "dft", "energy_above_hull_meV_per_atom": 0, "magnetic_order": "antiferromagnetic"}, "notes_on_the_results": {"notes": ["Every transition is moved up by 0.91 eV, which makes the least direct gap 3.08 eV, as in HSE06. The band gap in HSE06 is 3.05 eV, and without phonons nothing is absorbed between the two.", "The transition across r²SCAN's least direct gap is weak: its Kane energy 2|p|²/m is 0.13 eV, as a mean over polarisations. The first transition at that point whose mean Kane energy is 1 eV or more lies 1.05 eV higher.", "Some polarisation reaches 1 per μm at 3.08 eV, and at 3.28 eV all of them do, a spread of 0.20 eV. The first polarisation lies along b and the last at 31° from c, 90° apart.", "Up to 10 eV, the mean ε₂, smoothed, has peaks of 5.3 at 5.0 eV and 5.2 at 7.0 eV.", "Sunlight (AM1.5G) offers 1.6 mA/cm² above the band gap of 3.05 eV, of which a film 500 nm thick on a mirror, with no reflection at its front, absorbs 1.3. With only the radiative loss of a perfect absorber with that gap, a film's efficiency would be 3.3%.", "The remaining notes are on the crystal's structure and ground state.", "Without a U, the gap in r²SCAN of a compound with moments on an open d shell can be several times too narrow."]}, "run_times": {"this_property": ["HSE06 single point with band energies (22 atoms, 16 k-points, bands at 4 k-points, spin-polarised): 39 s on 32 vCPUs (AMD EPYC).", "r²SCAN single point with independent-particle optics, 2 runs (22 atoms, 80 k-points, spin-polarised): 50 s (1 k-point for the optics, 48 empty bands) and 17 min (107 empty bands) on 16 vCPUs (AMD EPYC).", "Together these used 5.0 vCPU-hours."]}}